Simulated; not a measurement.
{"formula": "ScTaO4", "space_group": "P2/c", "property": "point defect", "of": {"defect": "N on O's site", "site": ["O", "4g", 0.2824, 0.3932, 0.0646]}, "method": {"name": "r²SCAN supercell at one k-point, searched from several starting structures in PBEsol, relaxed in VASP, given its energies by single points in our DFT code, corrected for its size, and set against HSE06's band edges, with VASP's changes of energy in a larger supercell of 240 atoms", "program": "VASP 6.6.1 for the supercells' structures, with our DFT code for their energies, our DFT code for the band edges and the permittivity, and pydefect 0.10.1 for the correction", "known_error": "Twenty-four acceptors' levels were 0.26 eV from measured ones on average, and mostly too deep; formation energies were 0.5 eV off for Schottky and Frenkel pairs, nearly all in halides, and a like calculation of neutral oxygen vacancies was 0.8 eV off; those tests had no larger supercell, with which 21 acceptors' error fell from 0.22 to 0.16 eV. All those tests but the oxygen vacancies' had VASP's energies for the supercells, and not our DFT code's. The cells weren't relaxed again in our DFT code, which would usually change the energies only slightly. A capture's relaxation and emission peak are more sensitive to that."}, "notes": ["The remaining notes are on the crystal's structure and ground state.", "In a wide-gap oxide of Ti, V, Nb, Ta, Mo or W, the gap in r²SCAN is typically 0 to 15% below the measured edge of absorption, by our tests."], "caution": "Some of these results are doubtful; see the notes after them.", "values": {"host_band_gap_eV": 5.8, "stable_charges": null, "transition_levels": [{"charges": "+3/+1", "above_valence_band_eV": null, "below_conduction_band_eV": null}, {"charges": "+1/0", "above_valence_band_eV": null, "below_conduction_band_eV": null}, {"charges": "0/-1", "above_valence_band_eV": 2.15, "below_conduction_band_eV": 3.65}], "formation_energy_with_fermi_level_at_valence_band_top_eV": {"+3": -2.73, "+2": -0.66, "+1": null, "0": 2.49, "-1": 4.64}, "formation_energy_with_fermi_level_in_mid_gap_eV": 1.74, "growth_for_these_energies": {"favours_the_defect": "most", "chemical_potentials_from_elements_at_0_K_eV": {"N": -1.03, "O": -3.82}, "in_equilibrium_with": ["N₂ gas at 1000 K and 1 bar", "solid Sc₂O₃ from the Materials Project", "solid TaN from the Materials Project"]}, "unpaired_electrons": {"+3": 0, "+1": 0, "0": 1, "-1": 0}, "capture_of_a_carrier": {"charge_before": 0, "captures": "electron", "zero_phonon_line_eV": 3.65, "relaxation_energy_eV": 1.26, "mean_phonon_energy_meV": 57, "huang_rhys_factor": null, "classical_barrier_to_nonradiative_capture_eV": null, "emission_peak_if_radiative_eV": 2.39, "emission_width_at_300_K_eV": 0.7}}, "structure": {"cell": {"a": 4.806, "b": 5.69, "c": 5.111, "beta": 91.41}, "sites": [["Sc", "2e", 0, 0.177, 0.25], ["Ta", "2f", 0.5, 0.6777, 0.25], ["O", "4g", 0.2358, 0.1159, 0.5944], ["O", "4g", 0.2824, 0.3932, 0.0646]], "relaxed_in": "r²SCAN", "starting_structure": "a calculated one from the Materials Project"}, "ground_state": {"method": "r²SCAN", "program": "our DFT code", "energy_above_hull_meV_per_atom": 0, "magnetic_order": "none"}, "notes_on_the_results": {"notes": ["Charges from +3 to −1 were calculated, in a supercell of 96 atoms whose images lie 11.2 Å apart. There, at one mean-value k-point, away from Γ, VASP relaxed 75 defect structures with PBEsol, and then, with r²SCAN, the best at each charge that the defect held. A relaxation stops, often at its first step in the second functional, once it is predicted to gain under 4 meV more in the first or 8 meV in the second, and that gain is counted. One that runs out of steps may have up to 50 meV left. The size correction (after Kumagai and Oba) uses a static permittivity of 19 to 28 by axis. Each of two sites of O had its own search through the charges. The numbers here are for the site O2, on which the defect costs least in r²SCAN, to within 0.05 eV, at a charge of 0.", "Aligned by the mean electrostatic potential, HSE06's valence-band top lies 0.70 eV below r²SCAN's, and its conduction-band bottom 0.45 eV above r²SCAN's, whose gap is 4.65 eV with the supercell's settings. These values leave out spin–orbit coupling, which hardly changes the ground state's gap. Unless it is said below, a deep level stays put while those edges move, so its depth changes by that edge's shift.", "The formation energies and levels are from single points in our DFT code with r²SCAN, at the same k-point, on the structures that VASP relaxed: the perfect cell's and the defect's at charges of +3, +2, +1, 0 and −1. The elements' energies are our DFT code's too, as the chemical potentials are. The structures, the spins, the orbitals that decide which states count, the changes in the larger supercell and the relaxation that follows a capture are VASP's. So are r²SCAN's own gap and band edges above, and the energy by which the perfect crystal traps a carrier, which therefore compares only roughly with the energies here. Any other structure's energy is VASP's, plus the two codes' difference at the nearest of those charges.", "With r²SCAN, VASP also relaxed the states that are stable or nearly so in a larger supercell, of 240 atoms whose images lie 15.4 Å apart, and corrected them likewise. That changed their energies by −0.04 eV at +3, −0.02 eV at +2, −0.01 eV at +1, 0.00 eV at 0 and +0.02 eV at −1. The results include those changes, while the structures, the relaxation that follows a capture and any other state's energy are the first cell's. Counting from the valence-band top, the first cell alone gave (+3/0) at 1.73 eV; (0/−1) at 2.13 eV. Not all of that is settled.", "At a charge of −1, it has 2 Ta at 1.93 to 2.03 Å and 1 Sc at 2.07 Å, where O had 2 Ta at 1.98 to 2.14 Å and 1 Sc at 2.08 Å. At a charge of 0, with one unpaired electron and 71% of the atoms' spin on one N, it has 2 Ta at 2.06 to 2.15 Å and 1 Sc at 2.14 Å, where O had 2 Ta at 1.98 to 2.14 Å and 1 Sc at 2.08 Å. At a charge of +3, it has 2 O at 1.44 Å and 1 Ta at 2.14 Å, where O had 2 Ta at 1.98 to 2.14 Å and 1 Sc at 2.08 Å (of which 1 Sc is now 3.83 Å away and 1 Ta is now 2.35 Å away), and lies 1.6 Å off the site, and one Ta atom has moved 1.0 Å away from the defect's site.", "At a charge of +1 it or the atoms near it can rearrange, but the best such structure that was found misses being stable by 0.13 eV where it comes nearest: it has 1 O at 1.53 Å, 2 Ta at 2.11 to 2.17 Å and 1 Sc at 2.21 Å, where O had 2 Ta at 1.98 to 2.14 Å and 1 Sc at 2.08 Å, and lies 0.7 Å off the site, and one O atom has moved 0.7 Å towards the defect's site.", "At a charge of 0 the defect can capture an electron from the conduction-band bottom, which frees 3.65 eV. The atoms then move, by 2.8 amu^½ Å in mass-weighted distance, and give 1.26 eV to phonons, so the emission peaks at 2.39 eV. Of that relaxation, 0.33 eV is the correction for the cell's size, mostly for the ions' polarisation beyond it. The motion and its forces are only those within the cell. By the forces that set off that motion, the phonons' mean energy is 57 meV. That makes the band 0.63 eV wide at half its height in the cold, and 0.70 eV at 300 K. The classical barrier to capture and the Huang–Rhys factor are too sensitive to the small forces that were left on the initial structure to be given. Any error in HSE06's gap passes into these energies. Stiff modes rule the phonons' mean energy, so a Huang–Rhys factor made from it would be a lower bound. The electron is taken from its band's edge, though by this method it first traps itself in this crystal, by 0.41 eV, which would lower the zero-phonon line by as much. In our tests in GaN, this method's emission peaks were 0.15 to 0.9 eV too low.", "The levels on the other site are only for information, and are from r²SCAN's energies in the first supercell, counted from HSE06's valence-band top. On O1 it costs 0.20 eV more in mid-gap, and has (+3/+2) at 1.69 eV; (+2/0) at 1.80 eV; (0/−1) at 2.24 eV.", "The closed shell at a charge of +1 came out unstable beside a stable open one, from whose structure it wasn't started. So a lower form or spin of it may have been missed, and its energy and levels aren't settled.", "These numbers aren't settled, and are only for information. The charges that came out stable are +3, 0 and −1. With the Fermi level at the valence-band top, the formation energy came out at 0.88 eV at a charge of +1. Counted from the valence-band top, the runs put the level (+3/0) at 1.74 eV.", "N₂ and O₂ are taken as no richer than at 1000 K and 1 bar, and all else is at 0 K. With the Fermi level less than 0.91 eV above the valence-band top, or less than 1.17 eV below the conduction-band bottom, its energy is below zero, so it would form until it had pushed the Fermi level back.", "No charge more positive than +3 was calculated, though it may reach one, so a level may be missing, and the formation energy too high. Only the nearest neighbours are listed, so longer bonds may be left out. An element's sites are numbered in the order in which the structure lists them. In such a compound of Ta, HSE06's gap may be too wide as well as too narrow, and the levels' depths err with it. The edges' error also passes into the formation energies of charged states, and of those with a shallow or localised carrier.", "The remaining notes are on the crystal's structure and ground state.", "Learned potentials relaxed some other structures of this formula and put them higher, and DFT didn't calculate them, so one may still be lower."]}, "run_times": {"this_property": ["Our DFT code, r²SCAN single point, 7 runs: from 14 s (12 atoms, 72 k-points) to 78 s (96 atoms, 1 k-point, spin-polarised) on 4 vCPUs, summing to 5.5 min.", "Our DFT code, HSE06 single point with band energies (12 atoms, 40 k-points, bands at 13 k-points): 68 s on 16 vCPUs (AMD EPYC).", "Our DFT code, r²SCAN single point with band energies (12 atoms, 144 k-points, bands at 4 k-points): 10 s on 4 vCPUs (AMD EPYC).", "Our DFT code, r²SCAN DFPT Γ-point phonons, permittivity and Born charges with their ground state (12 atoms, 72 k-points, further k-points of its own for the field's response): 18 s on 16 vCPUs (AMD EPYC).", "pydefect, finite-size charge corrections, 83 runs: 1 to 6 s each on 4 vCPUs, summing to 3.4 min.", "Its runs, timed or not, include those on the perfect crystal, and any on an element, but not those behind its hull of competing phases."]}}